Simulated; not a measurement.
{"formula": "Fe3Sb4O6F6", "space_group": "R3m", "property": "phonon spectrum", "method": {"name": "harmonic phonons by finite displacements in r²SCAN+U", "program": "Our DFT code for the forces and phonopy 4.13 for the interpolation, with our own scripts for the force constants and sums", "known_error": "In our tests of r²SCAN, 11 of 136 crystals with a measured structure had an imaginary mode, and in 7 crystals whose lowest mode was at 20i to 73i cm⁻¹, VASP's lay within 9 cm⁻¹ of it."}, "notes": ["The force constants are from frozen waves at 4 distinct wavevectors, on a superlattice that is at least 14 Å across.", "The LO–TO splitting is from Born charges and ε∞ found by perturbation theory in our DFT code with PBEsol+U, on the crystal as relaxed in PBEsol+U, with a U of 3.5 eV on Fe, so the longitudinal modes and the highest frequency are less sure than the rest.", "The optical frequencies at Γ are without the shift of the longitudinal modes.", "The zone's boundary is listed only where a wave doubles the cell.", "The dispersion's lines are in the reciprocal axes of the conventional cell, and run from Γ up to the wave that doubles the primitive cell. A point with * is interpolated, which is least sure for the lowest branches, and can make a real mode imaginary. At ζ = 0 the longitudinal modes have their shift for that direction.", "A negative frequency is an imaginary one.", "Wavevectors q are in the reciprocal axes of the conventional cell. After ≡ comes the shortest equivalent one.", "The values leave out spin–orbit coupling.", "The remaining notes are on the crystal's structure and ground state.", "In our tests on oxides, the gap in r²SCAN with a U missed measured ones by 0.5 eV on average, and was about as often too wide as too narrow.", "r²SCAN+U can choose the wrong magnetic order, or give one to a crystal that really has none.", "With a U, an order of the d orbitals can distort a crystal far more than it really does."], "caution": "Some of these results are doubtful; see the notes after them.", "structure": {"cell": {"a": 11.791, "c": 7.104}, "sites": [["Fe", "9b", 0.1654, 0.8346, 0], ["Sb", "3a", 0, 0, 0.9845], ["Sb", "9b", 0.1043, 0.8957, 0.5598], ["O", "9b", 0.0813, 0.9187, 0.8322], ["O", "9b", 0.2519, 0.7481, 0.1675], ["F", "18c", 0.001, 0.2546, 0.1714]], "relaxed_in": "r²SCAN+U (U = 2.5 eV on Fe)", "starting_structure": "a calculated one from the Open Quantum Materials Database"}, "values": {"has_imaginary_modes": true, "most_imaginary_frequency_cm-1": -448, "most_imaginary_at": "Γ", "highest_frequency_cm-1": 773, "optical_frequencies_at_gamma_cm-1": [-448, -29, -29, -19, 85, 85, 92, 94, 94, 98, 128, 128, 129, 132, 154, 154, 157, 157, 157, 171, 176, 176, 179, 179, 182, 182, 185, 254, 255, 255, 257, 258, 258, 270, 294, 296, 296, 341, 341, 384, 404, 404, 474, 474, 475, 500, 500, 546, 582, 589, 589, 726, 728, 728], "highest_longitudinal_frequency_at_gamma_cm-1": 773, "frequencies_at_zone_boundary_cm-1": {"q = (0, 1/2, 1) ≡ (1/2, 1/2, 0)": [-251, -94, 45, 54, 61, 67, 67, 68, 73, 75, 82, 91, 104, 110, 122, 128, 130, 136, 145, 153, 159, 170, 173, 179, 181, 187, 192, 198, 204, 210, 214, 217, 232, 248, 252, 256, 275, 276, 293, 296, 308, 356, 395, 398, 402, 443, 475, 503, 504, 516, 556, 582, 589, 589, 728, 737, 765], "q = (1/2, 0, 1/2)": [-236, -94, 44, 51, 60, 68, 70, 72, 73, 80, 84, 89, 100, 115, 123, 130, 134, 137, 144, 150, 160, 165, 170, 178, 184, 185, 192, 197, 206, 210, 214, 220, 231, 250, 255, 256, 275, 276, 290, 297, 307, 342, 389, 403, 406, 443, 475, 501, 506, 518, 556, 582, 589, 589, 730, 737, 762], "q = (0, 0, 3/2) ≡ (0, 1, 1/2)": [-111, -111, -33, -24, -24, 51, 51, 54, 64, 64, 65, 99, 99, 111, 114, 118, 118, 140, 140, 160, 161, 161, 166, 179, 179, 180, 194, 196, 196, 197, 197, 233, 250, 250, 259, 264, 264, 264, 297, 300, 300, 390, 390, 409, 459, 472, 472, 475, 482, 482, 554, 582, 589, 589, 743, 745, 745]}, "dispersion_cm-1": {"(ζ, 0, 0)": {"ζ = 0": [-448, -29, -29, -19, 0, 0, 0, 85, 87, 92, 94, 98, 105, 128, 129, 132, 132, 154, 156, 157, 157, 168, 171, 176, 179, 179, 181, 182, 183, 185, 254, 255, 255, 257, 258, 270, 276, 294, 296, 307, 341, 341, 384, 404, 422, 474, 475, 498, 500, 506, 546, 582, 589, 589, 726, 728, 773], "ζ = 3/4*": [-263, -53, 36, 48, 55, 61, 66, 72, 75, 78, 80, 96, 104, 114, 121, 124, 133, 145, 146, 156, 157, 167, 167, 174, 181, 192, 193, 196, 200, 209, 214, 221, 244, 248, 250, 265, 269, 277, 296, 299, 303, 341, 393, 400, 407, 452, 460, 505, 508, 514, 556, 582, 589, 589, 730, 740, 761], "ζ = 3/2": [-251, -94, 45, 54, 61, 67, 67, 68, 73, 75, 82, 91, 104, 110, 122, 128, 130, 136, 145, 153, 159, 170, 173, 179, 181, 187, 192, 198, 204, 210, 214, 217, 232, 248, 252, 256, 275, 276, 293, 296, 308, 356, 395, 398, 402, 443, 475, 503, 504, 516, 556, 582, 589, 589, 728, 737, 765]}, "(ζ, ζ, 0)": {"ζ = 0": [-448, -29, -29, -19, 0, 0, 0, 85, 87, 92, 94, 98, 105, 128, 129, 132, 132, 154, 156, 157, 157, 168, 171, 176, 179, 179, 181, 182, 183, 185, 254, 255, 255, 257, 258, 270, 276, 294, 296, 307, 341, 341, 384, 404, 422, 474, 475, 498, 500, 506, 546, 582, 589, 589, 726, 728, 773], "ζ = 1/3*": [-335, -25, 36, 41, 44, 55, 61, 77, 80, 81, 85, 92, 110, 120, 124, 128, 134, 139, 147, 154, 159, 162, 163, 181, 184, 188, 190, 193, 199, 202, 230, 231, 252, 254, 257, 264, 275, 280, 295, 297, 307, 351, 393, 399, 404, 452, 475, 502, 504, 513, 554, 582, 589, 589, 728, 733, 768], "ζ = 1/2": [-251, -94, 45, 54, 61, 67, 67, 68, 73, 75, 82, 91, 104, 110, 122, 128, 130, 136, 145, 153, 159, 170, 173, 179, 181, 187, 192, 198, 204, 210, 214, 217, 232, 248, 252, 256, 275, 276, 293, 296, 308, 356, 395, 398, 402, 443, 475, 503, 504, 516, 556, 582, 589, 589, 728, 737, 765]}, "(0, 0, ζ)": {"ζ = 0": [-448, -29, -29, -19, 0, 0, 0, 85, 85, 94, 94, 98, 107, 128, 128, 132, 154, 154, 155, 157, 157, 163, 173, 176, 176, 179, 179, 182, 182, 185, 255, 255, 255, 258, 258, 270, 272, 296, 296, 304, 341, 341, 404, 404, 405, 474, 474, 500, 500, 504, 546, 582, 589, 589, 728, 728, 769], "ζ = 3/4*": [-98, -98, -79, 64, 64, 65, 67, 67, 75, 75, 86, 94, 111, 116, 116, 133, 133, 141, 141, 152, 171, 171, 172, 184, 190, 190, 194, 201, 201, 215, 215, 217, 231, 231, 247, 247, 273, 273, 284, 293, 296, 296, 401, 407, 407, 445, 445, 514, 515, 515, 561, 582, 589, 589, 741, 744, 744], "ζ = 3/2": [-111, -111, -33, -24, -24, 51, 51, 54, 64, 64, 65, 99, 99, 111, 114, 118, 118, 140, 140, 160, 161, 161, 166, 179, 179, 180, 194, 196, 196, 197, 197, 233, 250, 250, 259, 264, 264, 264, 297, 300, 300, 390, 390, 409, 459, 472, 472, 475, 482, 482, 554, 582, 589, 589, 743, 745, 745]}}, "density_of_states": {"bin_width_cm-1": 40, "percent_of_modes": [3, 10, 9, 12, 14, 5, 10, 6, 1, 3, 3, 4, 5, 2, 5, 0, 0, 0, 4, 1], "percent_imaginary": 3.4}, "mean_frequency_cm-1": null, "zero_point_energy_meV_per_atom": null, "vibrational_entropy_J_per_K_mol_atoms": null, "isochoric_heat_capacity_J_per_K_mol_atoms": null}, "ground_state": {"method": "r²SCAN+U", "program": "our DFT code", "energy_above_hull_meV_per_atom": 7, "magnetic_order": "antiferromagnetic"}, "notes_on_the_results": {"notes": ["There are imaginary modes at 4 of the 4 wavevectors that were calculated. The lowest calculated mode is 448i cm⁻¹ at Γ. It has 100% of its kinetic energy on F. F moves furthest. So the crystal, as calculated, would distort at 0 K.", "The sums over the modes don't count as values, since they need every mode to be real. With every imaginary mode, which is 3.4% of all, taken as a real one of the same size, the sums over the zone give a mean frequency of 268 cm⁻¹, a zero-point energy of 49.8 meV per atom, and at 298 K an entropy of 28.0 and a heat capacity of 21.0 J/(K·mol of atoms). The lowest gap in the spectrum runs from 518 to 546 cm⁻¹.", "In a magnet with a gap, an imaginary mode of over half the spectrum's highest frequency may mean that the electrons' calculated state is itself unstable, or nearly so, to another order of charges or orbitals. Its size may then be far off, and it needn't show that the real crystal distorts.", "The forces are those of its calculated antiferromagnetic order at 0 K.", "Its d or f orbitals are ordered, and how its modes split depends on which of their states the search found.", "The remaining notes are on the crystal's structure and ground state.", "The crystal's relaxation began in space group I-43m with 19 atoms in the primitive cell, and didn't keep that symmetry."]}, "run_times": {"this_property": ["Our DFT code, r²SCAN+U single point, 100 runs (spin-polarised): from 40 s (38 atoms, 4×4×4 k-mesh) to 9.8 min (76 atoms, 32 k-points) on 16 vCPUs (AMD EPYC), summing to 6.8 h.", "Our DFT code, PBEsol+U single point, 2 runs (38 atoms, 3×3×3 k-mesh, spin-polarised): 38 to 42 s each on 4 vCPUs (AMD EPYC).", "Our DFT code, PBEsol+U search for the lowest filling of the orbitals (38 atoms, 4 k-points, spin-polarised, light settings): 1.9 min on 4 vCPUs (AMD EPYC).", "Our DFT code, PBEsol+U relaxation, 2 runs (38 atoms, spin-polarised): 32 s (108 k-points, 2 steps) and 44 s (3×3×3 k-mesh, 9 steps) on 16 vCPUs (AMD EPYC).", "Our DFT code, PBEsol+U single point with band energies, 2 runs (38 atoms, 108 k-points, spin-polarised): 30 s (bands at 3 k-points) and 59 s (bands at 27 k-points) on 16 vCPUs (AMD EPYC).", "Our DFT code, PBEsol+U DFPT permittivity and Born charges with their ground state (38 atoms, 54 k-points, 96-point k-mesh for the field's response in a reduced basis, spin-polarised): 8.6 min on 32 vCPUs (AMD EPYC).", "phonopy, phonon spectrum and thermal properties from given force constants (19 atoms): 6 s on 4 vCPUs (Intel Xeon).", "phonopy, phonon density of states from given force constants (19 atoms): 2 s on 4 vCPUs (Intel Xeon).", "phonopy, phonon dispersion from given force constants (19 atoms): 1 s on 4 vCPUs (Intel Xeon).", "Together these used 115 vCPU-hours."]}}